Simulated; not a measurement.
{"formula": "MgZn3S4", "space_group": "P-43m", "property": "elastic stiffness", "method": {"name": "r²SCAN, from the stresses under strains of about 1% with the atoms relaxed, at 0 K", "program": "dft", "known_error": "In our tests of r²SCAN on semiconductors and insulators without moments, the bulk modulus was typically 6% from the measured one (167 crystals), and the shear modulus 4%, mostly too high (57)."}, "notes": ["The constants are the independent ones, in Voigt's notation.", "The first three moduli are a polycrystal's, as Hill's means of Reuss's and Voigt's bounds, and they give the sound speeds and the Debye temperature. The hydrostatic bulk modulus is a single crystal's, in the limit of zero pressure. The minimum conductivity is Cahill's estimate of what vibrations alone would carry in the same solid fully disordered, at high temperature, and isn't the crystal's.", "An elastically stable crystal can still have unstable vibrations.", "The remaining notes are on the crystal's structure and ground state.", "The gap in r²SCAN is typically 20 to 30% too narrow, by our tests."], "structure": {"cell": {"a": 5.458}, "sites": [["Mg", "1a", 0, 0, 0], ["Zn", "3c", 0, 0.5, 0.5], ["S", "4e", 0.2562, 0.2562, 0.2562]], "relaxed_in": "r²SCAN", "starting_structure": "a calculated one from the Materials Project"}, "values": {"bulk_modulus_GPa": 73.1, "shear_modulus_GPa": 30.5, "young_modulus_GPa": 80.3, "poisson_ratio": 0.32, "elastically_stable": true, "elastic_constants_GPa": {"C11": 97.5, "C12": 60.9, "C44": 42.9}, "density_g_per_cm3": 3.56, "hydrostatic_bulk_modulus_GPa": 73.1, "bulk_modulus_bounds_GPa": [73.1, 73.1], "shear_modulus_bounds_GPa": [27.9, 33.1], "universal_anisotropy_index": 0.92, "bulk_over_shear_modulus": 2.4, "young_moduli_along_x_y_z_GPa": [50.7, 50.7, 50.7], "linear_compressibilities_along_x_y_z_per_TPa": [4.56, 4.56, 4.56], "longitudinal_sound_speed_km_per_s": 5.65, "transverse_sound_speed_km_per_s": 2.93, "mean_sound_speed_km_per_s": 3.28, "debye_temperature_K": 357, "minimum_lattice_thermal_conductivity_W_per_m_K": 0.86}, "ground_state": {"method": "r²SCAN", "program": "dft", "energy_above_hull_meV_per_atom": 19, "magnetic_order": "none"}, "run_times": {"this_property": ["r²SCAN relaxation in a fixed cell for the elastic constants, 2 runs (8 atoms, 108 k-points, 5 steps): 14 to 52 s each on 4 vCPUs."]}}